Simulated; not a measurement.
{"formula": "TiH2I3", "space_group": "P6_3/mmc", "property": "Bader charges", "method": {"name": "r²SCAN+U+rVV10 (U = 1.4 eV on Ti), with Bader's analysis of the density", "program": "our DFT code", "known_error": "In our tests on over 100 crystals, our DFT code's and VASP's mean charges of an element differed by 0.01 e in the median, and by about 0.3 e at most, in perchlorates, where our DFT code's match a calculation with all the electrons."}, "notes": ["A Bader charge is not an oxidation state: in a salt it's usually smaller, and in an alloy it also counts how the atoms share the space.", "Our own script averages the atoms' charges, and gives any maximum of the density on a bond between two like atoms of a non-metal or metalloid to those atoms.", "The values leave out spin–orbit coupling.", "The remaining notes are on the crystal's structure and ground state.", "In our tests on five chlorides and bromides, the gap in r²SCAN with a U was up to 1.5 eV too narrow.", "r²SCAN+U+rVV10 can choose the wrong magnetic order, or give one to a crystal that really has none.", "A U can give moments to a compound with one d electron that really has none, as it does the metal SrVO₃, and VO₂, whose ions really pair."], "caution": "The crystal's structure or ground state is in some doubt; see the notes after the results.", "structure": {"cell": {"a": 8.06, "c": 6.636}, "sites": [["Ti", "2a", 0, 0, 0], ["H", "4f", "1/3", "2/3", 0.1938], ["I", "6h", 0.8372, 0.6744, 0.25]], "relaxed_in": "r²SCAN+U+rVV10 (U = 1.4 eV on Ti)", "starting_structure": "a calculated one from the Alexandria database"}, "values": {"mean_charges_e": {"Ti": 1.63, "H": -0.01, "I": -0.54}, "mean_basin_volumes_Å3": {"Ti": 11.2, "H": 11.7, "I": 49.4}}, "ground_state": {"method": "r²SCAN+U+rVV10", "program": "our DFT code", "energy_above_hull_meV_per_atom": 32, "magnetic_order": "antiferromagnetic", "kind_of_order_is_decided_in_this_method": false}, "notes_on_the_results": {"notes": ["The basins leave out 2% of the cell, where the density is under 0.001 electrons per bohr³.", "The remaining notes are on the crystal's structure and ground state.", "The magnetic order is undecided, since the states that were compared may fill their orbitals differently."]}, "run_times": {"this_property": ["Our DFT code, r²SCAN+U+rVV10 single point with Bader charges (24 atoms, 60 k-points, spin-polarised): 35 s on 16 vCPUs (AMD EPYC)."]}}